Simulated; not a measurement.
{"property": "hyperfine couplings of a paramagnetic defect, as ESR and ENDOR would see them", "host": "hexagonal La₂O₃", "formula": "La2O3", "defect": "Sc on a site of La", "symbol": "Sc_La", "charge": -1, "spin_S": "1/2", "method": "Every coupling is calculated by DFT, and not measured, in the plane-wave PAW program VASP 6.6.1 (a patched build), with the tensors as in Szász, Hornos, Marsman and Gali (Phys. Rev. B 88, 075202). Each is under its method's name: the screened hybrid HSE06; DD-PBE0, an unscreened hybrid with a share of 1/ε∞ = 0.225 of exact exchange (with ε∞ from r²SCAN in our DFT code); the meta-GGA r²SCAN; or the GGA PBEsol. With less exact exchange a trapped carrier tends to spread further. The cell has 120 sites, on r²SCAN's lattice from our DFT code, with the Γ point alone, a cutoff of 400 eV and the PAW files La_GW, O and Sc_sv. The starting structure and the spin came from an earlier search over sites, shapes and spins, in r²SCAN and HSE06 in our DFT code. HSE06 relaxed it at that spin, aiming at forces under 0.05 eV/Å. Each method was then made self-consistent at that one structure and spin, from HSE06's orbitals. The contact term includes VASP's perturbative term for the core's polarisation at O and Sc, which VASP finds with a GGA's potential in every method. It leaves out the frozen core's polarisation at La. No quadrupole coupling is given for La, as the field gradient there depends too much on the PAW file or on spin–orbit coupling. The calculation is scalar-relativistic, with no spin–orbit coupling, and so has no g shift and no orbital term. It has no vibrations either. Nuclear spins, moments and abundances are from EasySpin's table, after Stone (IAEA INDC(NDS)-0658 and 0650).", "lab_check": "Couplings of a host's own d metal, or of a guest like it, with spin in its d shell are hardly checked, and may be as poor as those of other transition metals. For transition-metal guests' own nuclei, the method missed its check against 28 measured couplings: HSE06's median error in a coupling's size was 39%, with 8 within 30%. DD-PBE0's was 39%, r²SCAN's 51% and PBEsol's 48%. Even the 16 d³ and d⁵ ions of V to Fe, which have little orbital moment, were all too small in size in HSE06, by 30 to 57%. The 5 d⁷ and d⁸ ions of Co, Ni and Cu, whose orbital term is left out, were all too large, by 15 to 216%. For nuclei other than transition-metal guests' own, the method passed its check against 73 measured couplings of 45 centres: HSE06's median error in a coupling's size was 7%, with 65 within 30%. DD-PBE0's was 7%, r²SCAN's 10% and PBEsol's 19%. HSE06's median error in 16 measured quadrupole couplings' sizes was 8%, and 58 of 71 centres had the point group of their source's model. Signs weren't checked, and many of the measured values were read from abstracts or from others' tables. Another 8 measured centres have no finished calculation.", "known_error": "In tests in HSE06 on a few centres, the largest coupling of the atom with the most spin changed by up to 7% in a cell twice as large (5 centres, in SiC, AlN, Si₃N₄ and HfO₂), by up to 3% with a higher cutoff and finer grids (9 centres), and by under 1% when relaxed further (10). In the first two of those tests, weaker couplings changed by up to 11% and 6%. All of those were at the Γ point. For five more centres in smaller cells of InGaZnO₄, In₂O₃ and ZnO, three of them at a mean-value point, the higher cutoff and finer grids changed none by over 4%. In narrower gaps the spin reaches further, and the errors are larger: for Se⁺ in Si, in PBEsol, 512 sites on a mesh changed the nearest Si's coupling by about 20%, and a weaker one by over a factor of two. Each PAW file was tested on a few small radicals or free ions, against all-electron X2C in PySCF in the same functional, with the coupling's operator by our own code. Each isotope below has VASP's error in a for the worst test with s-like spin, and for the worst with pure p or d spin, whose a comes from polarisation alone, where there was such a test. Those errors are percentages of the all-electron HSE06 value, and a positive one lies on the side away from zero. With p or d spin, much of r²SCAN's and PBEsol's difference from HSE06 in a is this error in the core's treatment, so b and the atoms' spins compare the functionals more fairly. The field gradients weren't tested in that way. Quadrupole couplings of B, Zn, Ga, Ge and In may be somewhat off. Searching 47 defects again, with three times the random moves, found a state that was over 0.1 eV lower at 5 of their 154 stable charges (3%), all in oxides.", "definitions": "Couplings are for H = S·A·I, with the state's whole spin S, and include the sign of the isotope's magnetic moment. The isotropic part a is the contact term. The axial part b is half of the dipolar principal value of largest size, so an axial tensor has a + 2b along its axis and a − b across it. At g = 2, 28.0 MHz splits a line by 1 mT. Vzz is the electric field gradient's principal value of largest size, and η is |Vxx − Vyy|/|Vzz|. In the methods other than HSE06, b and Vzz are from the principal values whose axes lie nearest to HSE06's. An atom's spin is the net spin, in electrons, of all the space that is nearer to it than to any other atom, so a vacancy's is shared among its neighbours. The parts by angular momentum are those within its PAW sphere, which misses much of a diffuse orbital and can take in some of a neighbour's. Places are in Å from the defect's middle. They and the axes are in the Cartesian frame of the primitive cell below. A small v is a vacancy.", "notes": ["In HSE06 29% of the net spin lies on the half of the cell's atoms that are furthest from the defect and from its main spins, so the cell is too small for this state, and its couplings would be quite different in a real crystal.", "Spin lies in the d shell of La. Except in high-spin d⁵ and octahedral d³, the missing orbital term can change its couplings by up to a factor of three, or even their sign."], "structure_in_HSE06": {"in_words": "One Sc lies 0.52 Å from a 7-fold site of La, with 4 O at 2.00 to 2.02 Å.", "atoms_as_element_x_y_z_spin": ["Sc 0.00 0.00 0.00 0.01", "O 1.74 1.00 -0.07 0.05", "O 0.05 0.03 -2.01 0.00", "O 0.03 -2.02 -0.12 0.00", "O -1.73 1.03 -0.12 0.00", "O -2.12 -1.21 2.10 0.00", "O 0.02 2.50 2.12 0.00", "O 2.18 -1.25 2.14 0.00", "La -1.94 1.17 -2.64 0.00", "La 0.05 -2.27 -2.65 0.00", "La 2.08 1.19 -2.57 0.09"]}, "spin_on_all_atoms_by_element": {"HSE06": {"La": 0.51, "O": 0.48, "Sc": 0.01}, "DD-PBE0": {"La": 0.51, "O": 0.47, "Sc": 0.01}, "r²SCAN": {"La": 0.54, "O": 0.45, "Sc": 0.01}, "PBEsol": {"La": 0.55, "O": 0.43, "Sc": 0.01}}, "isotopes": {"⁴⁵Sc": {"I": "7/2", "γ/2π_MHz/T": 10.359, "Q_barn": -0.22, "natural_abundance_percent": 100.0, "tests_on_radicals": {"with pure d spin": {"all_electron_a_in_HSE06_MHz": -230, "VASP's_error_percent": {"HSE06": 3, "r²SCAN": -24, "PBEsol": 4}}, "with s-like spin": {"all_electron_a_in_HSE06_MHz": 1569, "VASP's_error_percent": {"HSE06": -4, "r²SCAN": 1, "PBEsol": -4}}, "VASP's_error_in_b_in_HSE06_percent": 13}}, "¹³⁹La": {"I": "7/2", "γ/2π_MHz/T": 6.061, "Q_barn": 0.2, "natural_abundance_percent": 99.91, "tests_on_radicals": {"with pure d spin": "none", "with s-like spin": {"all_electron_a_in_HSE06_MHz": 2920, "VASP's_error_percent": {"HSE06": -8, "r²SCAN": -11, "PBEsol": -17}}, "VASP's_error_in_b_in_HSE06_percent": -2}}, "¹⁷O": {"I": "5/2", "γ/2π_MHz/T": -5.774, "Q_barn": -0.0256, "natural_abundance_percent": 0.038, "tests_on_radicals": {"with s-like spin": {"all_electron_a_in_HSE06_MHz": -275, "VASP's_error_percent": {"HSE06": 3, "r²SCAN": 15, "PBEsol": 6}}, "with pure p spin": {"all_electron_a_in_HSE06_MHz": -58.8, "VASP's_error_percent": {"HSE06": 5, "r²SCAN": 69, "PBEsol": 19}}, "VASP's_error_in_b_in_HSE06_percent": 2}}}, "about_the_shells": "No symmetry was imposed on the runs. The approximate point group has those of the crystal's operations that keep the nearby atoms within 0.07 Å (0.2 Å in a flexible network, if its bonds match), and the main spins and their couplings within 15%, in HSE06 or on a mesh if one was run. Spins and tensors are averaged over it, since the supercell and its k-point often have less symmetry than the defect. Where they split like nuclei by more than that, the group found is too low. A shell is the nuclei of one element that lie about as far from the defect's middle and whose principal values match within about 5% of the largest, by symmetry or by chance. Its values are their mean, and its place, neighbours and axis are those of one of them. Only the defect's own atoms, those with the most spin and the most strongly coupled are given, and none that lies nearly as close to the defect's image in the next cell. The values are for one frozen structure, whose spin can be gathered on fewer atoms than ESR finds. A real centre that hops or tunnels between like distortions shows their average, and one on another of the host's sites may differ.", "approximate_point_group": "Cs", "shells": [{"nucleus": "⁴⁵Sc", "count": 1, "role": "the defect's own", "place_Å": "0.00 0.00 0.00", "from_the_nearest_atom_with_the_most_spin_Å": 3.52, "neighbours": "4 O at 2.00 to 2.02 Å", "spin_on_each_atom": {"HSE06": 0.011, "DD-PBE0": 0.011, "r²SCAN": 0.013, "PBEsol": 0.015}, "spin_in_its_sphere_in_HSE06": {"s": 0.001, "d": 0.011}, "isotropic_a_MHz": {"HSE06": 11.7, "DD-PBE0": 11.8, "r²SCAN": 10.8, "PBEsol": 9.97}, "core's_part_of_a_in_HSE06_MHz": -1.7, "axial_b_MHz": {"HSE06": -0.51, "DD-PBE0": -0.52, "r²SCAN": -0.6, "PBEsol": -0.69}, "principal_values_in_HSE06_MHz": [12.3, 12.2, 10.7], "axis_of_b_in_HSE06": "-0.29 -0.17 0.94", "quadrupole_coupling_eQVzz/h_MHz": {"HSE06": -32.8, "DD-PBE0": -32.7, "r²SCAN": -33.0, "PBEsol": -31.3}, "η_in_HSE06": 0.05}, {"nucleus": "¹³⁹La", "count": 1, "role": "the one with the most spin in HSE06", "place_Å": "2.08 1.19 -2.57", "neighbours": "7 O at 2.34 to 2.84 Å", "spin_on_each_atom": {"HSE06": 0.092, "DD-PBE0": 0.092, "r²SCAN": 0.09, "PBEsol": 0.087}, "spin_in_its_sphere_in_HSE06": {"s": 0.001, "p": 0.003, "d": 0.04, "f": 0.008}, "isotropic_a_MHz": {"HSE06": 9.96, "DD-PBE0": 9.86, "r²SCAN": 12.5, "PBEsol": 16.4}, "axial_b_MHz": {"HSE06": 4.73, "DD-PBE0": 4.99, "r²SCAN": 4.59, "PBEsol": 5.23}, "principal_values_in_HSE06_MHz": [19.4, 6.82, 3.65], "axis_of_b_in_HSE06": "0.76 0.44 0.49"}, {"nucleus": "¹³⁹La", "count": 2, "place_Å": "3.97 -2.31 -2.59", "from_the_nearest_atom_with_the_most_spin_Å": 3.98, "neighbours": "7 O at 2.32 to 2.75 Å", "spin_on_each_atom": {"HSE06": 0.005, "DD-PBE0": 0.005, "r²SCAN": 0.007, "PBEsol": 0.008}, "spin_in_its_sphere_in_HSE06": {"d": 0.003, "f": 0.002}, "isotropic_a_MHz": {"HSE06": 17.6, "DD-PBE0": 17.8, "r²SCAN": 15.9, "PBEsol": 17.0}, "axial_b_MHz": {"HSE06": -0.32, "DD-PBE0": -0.32, "r²SCAN": -0.35, "PBEsol": -0.33}, "principal_values_in_HSE06_MHz": [18.1, 17.8, 17.0], "axis_of_b_in_HSE06": "0.03 -0.36 0.93"}, {"nucleus": "¹³⁹La", "count": 1, "place_Å": "5.89 3.38 0.47", "from_the_nearest_atom_with_the_most_spin_Å": 5.34, "neighbours": "7 O at 2.36 to 2.84 Å", "spin_on_each_atom": {"HSE06": 0.061, "DD-PBE0": 0.061, "r²SCAN": 0.062, "PBEsol": 0.062}, "spin_in_its_sphere_in_HSE06": {"p": 0.002, "d": 0.025, "f": 0.007}, "isotropic_a_MHz": {"HSE06": -10.4, "DD-PBE0": -10.4, "r²SCAN": -8.34, "PBEsol": -3.0}, "axial_b_MHz": {"HSE06": 3.55, "DD-PBE0": 3.72, "r²SCAN": 3.59, "PBEsol": 3.94}, "principal_values_in_HSE06_MHz": [-14.8, -13.1, -3.28], "axis_of_b_in_HSE06": "0.78 0.45 0.43"}, {"nucleus": "¹³⁹La", "count": 2, "place_Å": "7.94 0.00 0.52", "from_the_nearest_atom_with_the_most_spin_Å": 6.73, "neighbours": "7 O at 2.33 to 2.77 Å", "spin_on_each_atom": {"HSE06": 0.004, "DD-PBE0": 0.004, "r²SCAN": 0.006, "PBEsol": 0.007}, "spin_in_its_sphere_in_HSE06": {"d": 0.002, "f": 0.001}, "isotropic_a_MHz": {"HSE06": 13.8, "DD-PBE0": 14.0, "r²SCAN": 12.7, "PBEsol": 13.8}, "axial_b_MHz": {"HSE06": -0.25, "DD-PBE0": -0.25, "r²SCAN": -0.29, "PBEsol": -0.26}, "principal_values_in_HSE06_MHz": [14.2, 13.8, 13.3], "axis_of_b_in_HSE06": "-0.29 0.16 0.94"}, {"nucleus": "¹³⁹La", "count": 2, "place_Å": "5.88 1.15 -2.52", "from_the_nearest_atom_with_the_most_spin_Å": 3.8, "neighbours": "7 O at 2.36 to 2.87 Å", "spin_on_each_atom": {"HSE06": 0.061, "DD-PBE0": 0.061, "r²SCAN": 0.062, "PBEsol": 0.063}, "spin_in_its_sphere_in_HSE06": {"p": 0.002, "d": 0.025, "f": 0.008}, "isotropic_a_MHz": {"HSE06": -8.34, "DD-PBE0": -8.34, "r²SCAN": -6.3, "PBEsol": -0.83}, "axial_b_MHz": {"HSE06": 3.36, "DD-PBE0": 3.53, "r²SCAN": 3.42, "PBEsol": 3.79}, "principal_values_in_HSE06_MHz": [-12.5, -10.9, -1.62], "axis_of_b_in_HSE06": "0.79 -0.46 -0.41"}, {"nucleus": "¹³⁹La", "count": 2, "place_Å": "3.92 0.04 0.48", "from_the_nearest_atom_with_the_most_spin_Å": 3.75, "neighbours": "7 O at 2.39 to 2.84 Å", "spin_on_each_atom": {"HSE06": 0.092, "DD-PBE0": 0.092, "r²SCAN": 0.092, "PBEsol": 0.088}, "spin_in_its_sphere_in_HSE06": {"s": 0.001, "p": 0.004, "d": 0.037, "f": 0.009}, "isotropic_a_MHz": {"HSE06": 0.37, "DD-PBE0": 0.18, "r²SCAN": 4.71, "PBEsol": 7.51}, "axial_b_MHz": {"HSE06": 6.07, "DD-PBE0": 6.31, "r²SCAN": 5.93, "PBEsol": 6.22}, "principal_values_in_HSE06_MHz": [12.5, -6.32, -5.08], "axis_of_b_in_HSE06": "-0.02 0.90 -0.43"}, {"nucleus": "¹⁷O", "count": 2, "place_Å": "3.94 -0.08 -1.94", "from_the_nearest_atom_with_the_most_spin_Å": 2.34, "neighbours": "4 La at 2.32 to 2.43 Å", "spin_on_each_atom": {"HSE06": 0.071, "DD-PBE0": 0.071, "r²SCAN": 0.066, "PBEsol": 0.059}, "spin_in_its_sphere_in_HSE06": {"p": 0.014}, "isotropic_a_MHz": {"HSE06": -1.89, "DD-PBE0": -1.76, "r²SCAN": -3.75, "PBEsol": 0.05}, "core's_part_of_a_in_HSE06_MHz": 2.56, "axial_b_MHz": {"HSE06": -3.71, "DD-PBE0": -3.72, "r²SCAN": -3.69, "PBEsol": -2.77}, "principal_values_in_HSE06_MHz": [-9.32, 1.87, 1.77], "axis_of_b_in_HSE06": "0.02 0.95 0.31", "quadrupole_coupling_eQVzz/h_MHz": {"HSE06": 0.94, "DD-PBE0": 0.94, "r²SCAN": 0.87, "PBEsol": 0.79}, "η_in_HSE06": 0.68}], "agreement_between_methods": {"about": "Each is against HSE06. The overlap is 1 − Σ|s − s′|/Σ(|s| + |s′|) over all atoms, and is 1 where their spins are the same. The counts and the mean are over the shells above that have a principal value of 5 MHz or more in HSE06, and the mean is of the changes' sizes, in the principal value whose axis lies nearest to that of HSE06's largest. DD-PBE0 has nearly HSE06's share of exact exchange in this host, so their agreement is little test.", "DD-PBE0": {"overlap_of_the_atoms'_spins": 1.0, "shells_with_the_same_sign_of_a": "8 of 8", "same_strongest_shell": true, "mean_change_in_the_largest_principal_value_percent": 1}, "r²SCAN": {"overlap_of_the_atoms'_spins": 0.97, "shells_with_the_same_sign_of_a": "8 of 8", "same_strongest_shell": true, "mean_change_in_the_largest_principal_value_percent": 15}, "PBEsol": {"overlap_of_the_atoms'_spins": 0.92, "shells_with_the_same_sign_of_a": "7 of 8", "same_strongest_shell": true, "mean_change_in_the_largest_principal_value_percent": 32}}, "host_crystal": {"space_group": "P-3m1", "primitive_cell_Å": ["3.9352 0.0000 0.0000", "-1.9676 3.4080 0.0000", "0.0000 0.0000 6.1270"], "supercell_matrix": [[2, 4, 0], [2, -2, 0], [-1, -2, -2]], "nearest_image_Å": 13.6}, "run_times": ["a rough start in PBEsol or PBEsol+U, an HSE06 relaxation, and the couplings in HSE06 and then in the three other methods, in VASP (120 atoms): 9,459 s on 16 vCPUs (AMD EPYC)."]}